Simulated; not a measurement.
{"formula": "Ca(SCN)2·2H2O", "space_group": "Pnma", "property": "electronic permittivity and Born charges", "method": {"name": "HSE06 perturbation theory, with the ions held, on the structure from r²SCAN+rVV10", "program": "dft", "known_error": "In our tests of HSE06 on 19 crystals without moments, the electronic permittivity was typically 2% from the measured one, and at worst 35% too low, but no tested crystal was molecular or hydrogen-bonded."}, "notes": ["The indices and the reflectance, at normal incidence, hold well below the gap and above the vibrations, and the polarisability is by Clausius and Mossotti's relation. A single permittivity is a mean over directions, and the single index and the reflectance follow from the mean electronic permittivity. The principal indices are listed lowest first, and the birefringence is their spread.", "Tensors have x along a and y in the plane of a and b, and a Born tensor is that of the atom at its site's listed position, with a row for each direction of the field. An element's sites are numbered in the structure's order.", "The structure's stability wasn't tested in HSE06.", "The remaining notes are on the crystal's structure and ground state.", "The gap in r²SCAN+rVV10 is typically 20 to 30% too narrow, by our tests."], "caution": "Some of these results are doubtful; see the notes after them.", "values": {"electronic_permittivity": 2.82, "refractive_index": 1.68, "principal_refractive_indices": [1.534, 1.7, 1.79], "birefringence": 0.256, "reflectance_below_the_gap": 0.064, "electronic_polarisability_Å3_per_formula_unit": 15.9, "electronic_permittivity_tensor": [[2.89, 0, 0], [0, 2.35, 0], [0, 0, 3.2]], "born_charges_e": [{"site": "Ca", "mean": 2.73, "tensor": [[2.87, 0, -0.56], [0, 2.15, 0], [0.3, 0, 3.17]]}, {"site": "C1", "mean": 0.81, "tensor": [[0.79, 0, -0.99], [0, -0.01, 0], [-1.18, 0, 1.65]]}, {"site": "C2", "mean": 0.8, "tensor": [[0.98, 0, 1.07], [0, -0.01, 0], [1.17, 0, 1.42]]}, {"site": "O", "mean": -1.27, "tensor": [[-1.21, -0.02, 0.22], [-0.1, -1.26, -0.03], [-0.2, -0.02, -1.35]]}, {"site": "N1", "mean": -1.26, "tensor": [[-1.13, 0, 0.7], [0, -0.45, 0], [0.59, 0, -2.19]]}, {"site": "N2", "mean": -1.23, "tensor": [[-1.43, 0, -0.84], [0, -0.42, 0], [-0.81, 0, -1.84]]}, {"site": "H1", "mean": 0.61, "tensor": [[0.37, 0.02, 0.08], [0.08, 0.57, 0.23], [0.22, 0.22, 0.88]]}, {"site": "H2", "mean": 0.59, "tensor": [[0.75, 0.17, -0.34], [0.19, 0.57, -0.13], [-0.06, -0.09, 0.46]]}, {"site": "S1", "mean": -0.85, "tensor": [[-0.93, 0, 0.16], [0, -0.5, 0], [0.21, 0, -1.11]]}, {"site": "S2", "mean": -0.85, "tensor": [[-0.96, 0, -0.25], [0, -0.51, 0], [-0.15, 0, -1.09]]}]}, "structure": {"cell": {"a": 12.594, "b": 7.725, "c": 7.245}, "sites": [["Ca", "4c", 0.0456, 0.25, 0.0387], ["C", "4c", 0.1135, 0.25, 0.5727], ["C", "4c", 0.3679, 0.25, 0.0826], ["O", "8d", 0.103, 0.5523, 0.0662], ["N", "4c", 0.0644, 0.25, 0.7101], ["N", "4c", 0.4268, 0.25, 0.2074], ["H", "8d", 0.124, 0.5836, 0.1921], ["H", "8d", 0.1664, 0.5793, -0.0069], ["S", "4c", 0.1872, 0.25, 0.3868], ["S", "4c", 0.2823, 0.25, 0.9128]], "relaxed_in": "r²SCAN+rVV10", "starting_structure": "a measured one from the Crystallography Open Database"}, "ground_state": {"method": "r²SCAN+rVV10", "program": "dft", "energy_above_hull_meV_per_atom": 145, "magnetic_order": "none"}, "notes_on_the_results": {"notes": ["Those differ slightly, which adds to the error of any difference between the runs, and can by itself fail a check.", "The field's k-mesh was a little too coarse. So HSE06's response is corrected by two thirds of the change that r²SCAN shows from that mesh to a converged one, since HSE06's electronic permittivity changed by about that share in our tests. Uncorrected, the mean electronic permittivity is 2.80."]}, "run_times": {"this_property": ["HSE06 single point (52 atoms, 4 k-points): 46 s on 16 vCPUs (Intel Xeon).", "HSE06 DFPT permittivity and Born charges with their ground state (52 atoms, 4 k-points): 22 min on 16 vCPUs (Intel Xeon).", "r²SCAN DFPT permittivity and Born charges with their ground state (52 atoms, 4 k-points): 2.1 min on 16 vCPUs (Intel Xeon).", "r²SCAN DFPT permittivity and Born charges with their ground state (52 atoms, 18 k-points, further k-points of its own for the field's response): 35 s on 16 vCPUs (Intel Xeon).", "Together these used 6.7 vCPU-hours."]}}